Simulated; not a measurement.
{"formula": "C12H19N3O5", "space_group": "C2", "property": "spin–orbit splittings at the band edges", "method": {"name": "r²SCAN with spin–orbit coupling", "program": "dft", "known_error": "In our tests on 11 semiconductors with no atom heavier than tellurium, r²SCAN's split-off energies were typically 5% under the measured ones (in Carrier and Wei, arXiv:cond-mat/0403409), while its gaps are usually too narrow, and its spin splittings have had only one test against measurement (Sakano et al., arXiv:1205.3005)."}, "notes": ["The bands, and so the gap, were made self-consistent with spin–orbit coupling, with no atom moved.", "Coordinates of k are in the reciprocal axes of the conventional cell.", "The remaining notes are on the crystal's structure and ground state.", "In a crystal of molecules, the gap in r²SCAN+rVV10 was typically 35 to 45% narrower than by G₀W₀ in our tests."], "values": {"r²SCAN_gap_without_the_coupling_eV": 3.93, "r²SCAN_gap_with_the_coupling_eV": 3.93, "valence_top_at": "zone-boundary point k = (1, 0, −0.5)", "conduction_bottom_at": "near k = (0, 0.5, 0.5)", "valence_spin_splitting_meV": 0, "valence_spin_splitting_coefficient_α_eV_Å": "under 0.05", "conduction_spin_splitting_meV": 0}, "structure": {"cell": {"a": 16.504, "b": 7.653, "c": 11.967, "beta": 120.1}, "sites": [["C", "4c", 0.0407, 0.0104, 0.2097], ["C", "4c", 0.0587, 1, 0.8137], ["C", "4c", 0.1054, 0.4764, 0.8415], ["C", "4c", 0.1306, 0.467, 0.547], ["C", "4c", 0.1292, 0.982, 0.9574], ["C", "4c", 0.1465, 0.4647, 0.0575], ["C", "4c", 0.1481, 0.7926, 0.5192], ["C", "4c", 0.1784, 0.3474, 0.6656], ["C", "4c", 0.1922, 0.6297, 0.5953], ["C", "4c", 0.2263, 0.4785, 0.7783], ["C", "4c", 0.2302, 0.9768, 0.9927], ["C", "4c", 0.2433, 0.4738, 0.0979], ["H", "4c", 0.0475, 0.1178, 0.1545], ["H", "4c", 0.0606, 0.8887, 0.1818], ["H", "4c", 0.05, 0.4564, 0.1188], ["H", "4c", 0.0608, 0.501, 0.528], ["H", "4c", 0.0638, 0.4198, 0.3625], ["H", "4c", 0.065, 0.8889, 0.7608], ["H", "4c", 0.0908, 0.0338, 0.3115], ["H", "4c", 0.0741, 0.1182, 0.7763], ["H", "4c", 0.0894, 0.8321, 0.5317], ["H", "4c", 0.1129, 0.8628, 0.9934], ["H", "4c", 0.1191, 0.0907, 0.009], ["H", "4c", 0.1218, 0.7654, 0.4167], ["H", "4c", 0.1288, 0.2614, 0.6736], ["H", "4c", 0.1696, 0.4523, 0.2391], ["H", "4c", 0.1994, 0.9486, 0.176], ["H", "4c", 0.2056, 0.9714, 0.8005], ["H", "4c", 0.2244, 0.1483, 0.6115], ["H", "4c", 0.2327, 0.4022, 0.447], ["H", "4c", 0.2583, 0.6046, 0.5964], ["O", "4c", 0.0472, 0.4838, 0.7241], ["O", "4c", 0.126, 0.3898, 0.4368], ["O", "4c", 0.2098, 0.6495, 0.7243], ["O", "4c", 0.2129, 0.9336, 0.5622], ["O", "4c", 0.2516, 0.2519, 0.6655], ["N", "4c", 0.0804, 0.4684, 0.9322], ["N", "4c", 0.1195, 0.451, 0.1448], ["N", "4c", 0.2012, 0.4736, 0.8783]], "relaxed_in": "r²SCAN+rVV10", "starting_structure": "a measured one from the Crystallography Open Database"}, "ground_state": {"method": "r²SCAN+rVV10", "program": "dft", "energy_above_hull_meV_per_atom": 173, "magnetic_order": "none"}, "notes_on_the_results": {"notes": ["Without the coupling, neither edge is a threefold level that lies clear of the other bands, so no split-off energy is given.", "Spins at the valence edge: the band's two branches lie within 1 meV of each other. Near the zone-boundary point k = (1, 0, −0.5) they have no splitting that is linear in k, or one with a coefficient under 0.05 eV Å.", "Spins at the conduction edge: the band's two branches lie within 1 meV of each other. The edge is a valley away from the k-points at which time reversal makes them meet, so it has no linear coefficient.", "The remaining notes are on the crystal's structure and ground state.", "Its volume ends 5% smaller than in the measured structure from which it began. The calculation leaves out thermal and zero-point expansion."]}, "run_times": {"this_property": ["r²SCAN single point, 2 runs (78 atoms): 9 s (18 k-points) and 45 s (60 k-points) on 16 vCPUs.", "r²SCAN single point with band energies, 2 runs (78 atoms, 18 k-points): 27 s (bands at 53 k-points) and 46 s (bands at 38 k-points) on 16 vCPUs.", "r²SCAN+SOC single point with band energies (78 atoms, 18 k-points, with a search for the band edges over many further k-points): 2.9 min on 16 vCPUs (Intel Xeon).", "Together these used 81 vCPU-minutes."]}}